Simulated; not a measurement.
{"material": "amorphous Ag₁₉Si₇Te₇₄", "family": "selector and phase-change alloys", "design": {"base": "Te", "second": "Si", "second_percent": 7, "third": "Ag", "third_percent": 19, "fourth": null, "fourth_percent": 0}, "nominal_atomic_percent": {"Ag": 19.0, "Si": 7.0, "Te": 74.0}, "method": "One cell of this glass, which learned potentials quenched from the melt and DFT then relaxed. One cell's values scatter about the glass's. The melts were cooled under a load, which was chosen to bring six trial glasses near their measured densities. So fast a quench leaves more disorder than a real glass has, and the composition may really crystallise or unmix. VASP then calculated the cells in r²SCAN+rVV10 at one k-point, without spin. A cell counts as relaxed if no force is over 0.15 eV/Å. A learned potential proposes how the ions follow a strain or a field, and directions in which it slides are pinned. That can leave one cell's modulus a fifth too high. The moduli are Voigt's averages, an upper bound. Neighbours are counted within 0.4 Å of the sum of their covalent radii but not across four-membered rings, and their means are over the atoms. The mean bond length averages each kind of bond's median. The formation energy is from the elements' crystals and molecules, whose runs had their own cutoff and k-meshes, with no correction. The electrons' responses are plain r²SCAN's. The spectrum is of independent electrons on a finer mesh, with the empty bands raised by HSE06's shift. Tauc's line is fitted where α is 100,000 to 400,000 per cm. The index is at 1550 nm, from that spectrum alone. The index leaves out the defects' absorption, below the Tauc gap or under 0.25 eV in r²SCAN. A nearly gapless cell's index can be a fifth from the others'.", "check_against_measurements": {"summary": "Against measurements on chalcogenide films and glasses, this method's mean error, and its root-mean-square error in a change, were: density 3% low and 4% (32 cases, and 1 with no value); Young's modulus 14% low and 20% (32 cases); index 7% high and 11% (18 cases); dielectric constant κ 4% high and 24% (8 cases, and 2 with no value); Tauc gap 22% low and 29% (27 cases). Over amorphous materials of all sorts, they were 1% high and 2% for 50 bond lengths, and 1% high and 13% for 53 coordination numbers. Between like materials the Tauc gap did no better than predicting no change. There were too few cases to judge dielectric constant κ. No formation energy or thermal conductivity was compared.", "properties": {"density": {"bar": "met", "least_change_taken_as_resolved": "10%"}, "Young's modulus": {"bar": "missed, with an error in a change of 20%, against a bar of 13% and 44% for predicting no change", "least_change_taken_as_resolved": "22%"}, "refractive index": {"bar": "missed, with an error in a change of 11%, against a bar of 3.5% and 22% for predicting no change", "least_change_taken_as_resolved": "13%"}, "mean bond length": {"bar": "missed, with an error in a change of 2.7% among films, against a bar of 2% and 22% for predicting no change", "least_change_taken_as_resolved": "4%"}, "mean coordination number": {"bar": "missed, with an error in a change of 13% (15% among films), against a bar of 10% and 69% for predicting no change", "least_change_taken_as_resolved": "17%"}}, "failed": {"Tauc gap, between like materials": "an error in a change of 29%, against a bar of 9% and 24% for predicting no change"}}, "atoms_in_the_cell": {"Ag": 20, "Si": 7, "Te": 76}, "density_g_per_cm3": 6.193, "youngs_modulus_gpa": 29.182, "mean_coordination": 3.553, "mean_bond_length_angstrom": 2.819, "formation_energy_ev_per_atom": 0.049, "bulk_modulus_gpa": 25.338, "shear_modulus_gpa": 11.155, "failures": [], "structure_from_the_learned_potential": {"cubic_cell_side_angstrom": 14.544, "positions_angstrom": {"Ag": [[13.438, 6.691, 12.432], [0.143, 0.448, 1.22], [10.125, 8.587, 13.46], [10.368, 6.52, 11.396], [11.636, 10.716, 4.765], [3.249, 3.794, 1.382], [14.49, 3.663, 12.336], [9.469, 2.759, 2.973], [14.278, 10.699, 1.611], [12.124, 2.211, 12.683], [5.444, 14.395, 8.922], [6.483, 0.06, 11.541], [8.217, 0.812, 9.186], [6.899, 6.036, 5.852], [1.573, 1.17, 12.615], [10.691, 2.215, 9.842], [3.386, 6.212, 9.184], [1.962, 2.943, 10.3], [3.134, 9.238, 6.291], [3.101, 7.342, 4.158]], "Si": [[12.932, 3.9, 1.329], [6.706, 9.498, 7.269], [5.756, 11.634, 7.064], [4.174, 14.235, 0.712], [5.966, 7.75, 13.389], [2.246, 0.906, 6.064], [13.314, 10.981, 12.261]], "Te": [[0.779, 6.497, 1.6], [4.826, 11.358, 10.957], [3.912, 1.246, 2.662], [9.559, 14.303, 5.101], [7.535, 0.852, 3.368], [9.222, 5.074, 4.399], [5.414, 12.114, 1.121], [0.202, 11.942, 10.435], [3.872, 3.56, 8.231], [14.433, 9.267, 13.729], [11.087, 3.041, 7.165], [7.987, 4.951, 8.317], [8.208, 12.556, 12.557], [7.906, 13.968, 0.898], [9.617, 5.891, 13.928], [14.039, 5.584, 8.824], [0.561, 3.042, 0.383], [8.265, 2.258, 11.562], [8.022, 9.985, 9.387], [5.075, 7.583, 7.308], [13.751, 0.216, 11.665], [1.394, 6.89, 7.062], [12.16, 14.479, 2.168], [1.351, 3.271, 6.441], [2.835, 11.161, 2.037], [3.999, 8.002, 0.392], [11.625, 11.056, 7.516], [1.159, 9.341, 9.979], [13.496, 12.408, 3.651], [11.915, 13.758, 7.183], [6.006, 3.982, 10.045], [2.826, 4.571, 4.133], [2.701, 9.863, 12.389], [14.12, 9.358, 7.302], [5.946, 1.225, 14.201], [1.634, 14.538, 3.798], [3.898, 2.609, 12.288], [11.953, 6.409, 5.848], [6.122, 4.427, 1.987], [11.304, 10.104, 1.013], [14.416, 1.968, 8.786], [10.308, 7.908, 7.521], [1.292, 5.748, 11.093], [10.769, 14.008, 9.791], [12.694, 6.3, 0.543], [1.979, 13.451, 14.362], [0.617, 8.573, 3.416], [12.067, 4.326, 10.919], [5.492, 3.95, 4.735], [7.706, 12.813, 8.114], [3.544, 5.167, 13.51], [5.633, 7.238, 2.584], [8.732, 10.723, 1.958], [5.025, 12.779, 4.96], [12.265, 8.011, 10.017], [9.923, 0.197, 12.649], [3.595, 11.267, 8.362], [11.974, 8.19, 3.631], [13.484, 4.022, 3.767], [4.787, 0.756, 6.416], [1.131, 11.093, 5.805], [7.758, 7.289, 10.302], [5.002, 7.952, 11.042], [6.801, 5.357, 13.568], [9.419, 7.113, 2.627], [7.527, 9.634, 13.585], [3.826, 13.979, 11.056], [11.837, 1.715, 4.435], [8.169, 8.584, 5.417], [8.388, 2.441, 6.893], [8.978, 11.479, 4.653], [10.94, 2.601, 0.607], [11.075, 10.236, 11.365], [4.568, 9.862, 3.884], [12.744, 12.959, 13.68], [0.968, 14.127, 7.749]]}}, "structure_relaxed_by_dft": {"cubic_cell_side_angstrom": 14.784, "positions_angstrom": {"Ag": [[14.014, 6.854, 12.769], [0.159, 0.682, 1.213], [10.171, 8.69, 13.519], [11.093, 6.401, 12.116], [11.689, 10.842, 4.798], [3.421, 3.916, 1.421], [14.657, 3.822, 12.573], [9.933, 2.499, 3.11], [13.903, 10.913, 1.417], [12.275, 2.319, 13.091], [5.584, 14.691, 8.91], [6.542, 0.022, 11.665], [8.363, 0.726, 9.432], [7.158, 6.12, 6.029], [1.459, 1.311, 12.889], [10.992, 1.856, 10.409], [3.481, 6.252, 9.164], [1.958, 2.947, 10.534], [3.095, 9.445, 6.293], [3.136, 7.424, 4.1]], "Si": [[13.204, 4.143, 1.37], [6.833, 9.645, 7.24], [5.86, 11.795, 7.044], [4.151, 14.506, 0.677], [5.969, 7.958, 13.379], [2.38, 1.0, 6.149], [13.495, 11.208, 12.462]], "Te": [[0.877, 6.716, 1.77], [4.878, 11.529, 11.02], [3.96, 1.327, 2.61], [9.695, 14.454, 5.034], [7.696, 0.849, 3.25], [9.261, 4.808, 4.557], [5.31, 12.346, 1.09], [0.085, 12.168, 10.58], [3.966, 3.576, 8.56], [14.735, 9.52, 13.88], [11.476, 2.521, 7.592], [8.226, 4.874, 8.419], [8.51, 12.955, 12.593], [7.953, 14.164, 0.839], [9.521, 6.149, 14.258], [14.297, 5.773, 8.992], [0.599, 3.283, 0.407], [8.284, 2.296, 11.727], [8.032, 10.184, 9.452], [5.165, 7.72, 7.219], [13.791, 0.311, 12.011], [1.495, 7.12, 7.325], [12.451, 0.038, 2.176], [1.53, 3.393, 6.635], [2.735, 11.078, 2.209], [3.978, 8.282, 0.138], [11.821, 11.152, 7.579], [1.122, 9.639, 10.054], [13.538, 12.569, 3.594], [12.026, 13.981, 7.455], [6.284, 4.02, 10.247], [2.988, 4.623, 4.331], [2.647, 10.196, 12.558], [14.3, 9.609, 7.389], [5.923, 1.2, 14.344], [1.677, 0.237, 3.835], [3.891, 2.66, 12.538], [12.081, 6.418, 6.371], [6.213, 4.672, 1.875], [11.3, 9.617, 1.251], [14.715, 1.959, 8.942], [10.443, 8.051, 7.94], [1.348, 5.81, 11.277], [10.773, 13.915, 9.928], [13.068, 6.578, 0.584], [1.94, 13.868, 14.524], [0.79, 9.002, 3.376], [12.311, 4.213, 11.027], [5.77, 4.164, 4.677], [7.766, 13.03, 8.114], [3.564, 5.243, 13.689], [5.544, 7.449, 2.424], [8.896, 10.93, 1.81], [4.949, 12.977, 5.004], [12.46, 8.042, 10.396], [9.94, 0.392, 13.431], [3.717, 11.367, 8.388], [12.173, 8.144, 4.137], [13.722, 4.155, 3.847], [4.921, 0.78, 6.379], [0.991, 11.302, 5.756], [7.766, 7.474, 10.353], [5.058, 8.035, 10.981], [6.691, 5.509, 13.676], [9.969, 6.77, 2.808], [7.612, 9.798, 13.619], [3.943, 14.185, 11.02], [12.329, 1.765, 4.523], [8.476, 8.529, 5.657], [8.748, 2.323, 7.122], [9.038, 11.72, 4.516], [11.033, 3.13, 0.609], [11.244, 10.36, 11.608], [4.649, 10.09, 3.947], [13.132, 13.136, 14.027], [1.0, 14.424, 7.756]]}}, "run_times": ["melt and quench on the learned potential PET-MAD-S 1.6 (with VASP's single points, to correct its pressure), 6 runs (97 to 103 atoms): 6,626 to 7,553 s each on 4 vCPUs (AMD EPYC).", "r²SCAN+rVV10 relaxation in VASP, 6 runs (97 to 103 atoms): 880 to 1,740 s each on 16 vCPUs (AMD EPYC, Intel Xeon).", "a step, with no result, 4 runs: 127 to 158 s each on 16 vCPUs (AMD EPYC, Intel Xeon).", "r²SCAN+rVV10 elastic constants in VASP, 5 runs (97 to 103 atoms): 819 to 3,295 s each on 16 vCPUs (AMD EPYC, Intel Xeon).", "HSE06 levels in VASP, 4 runs (97 to 103 atoms): 281 to 412 s each on 16 vCPUs (AMD EPYC, Intel Xeon).", "r²SCAN optical spectrum in VASP, 4 runs (97 to 103 atoms): 593 to 1,045 s each on 16 vCPUs (AMD EPYC).", "r²SCAN+rVV10 elastic constants in VASP, with no result: 1,377 s on 16 vCPUs (Intel Xeon)."]}